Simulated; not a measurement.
{"formula": "Hf3Co5B2", "space_group": "P4/mbm", "property": "Bader charges", "method": {"name": "r²SCAN, with Bader's analysis of the density", "program": "our DFT code", "known_error": "In our tests on over 100 crystals, our DFT code's and VASP's mean charges of an element differed by 0.01 e in the median, and by about 0.3 e at most, in perchlorates, where our DFT code's match a calculation with all the electrons."}, "notes": ["Sites are numbered by element in the order of the structure's list, and are given only where an element's atoms differ by 0.05 e or more.", "A Bader charge is not an oxidation state: in a salt it's usually smaller, and in an alloy it also counts how the atoms share the space.", "Our own script averages the atoms' charges, and gives any maximum of the density on a bond between two like atoms of a non-metal or metalloid to those atoms.", "Electrons between the atoms, as in an electride, count as an atom's unless the density has a maximum there.", "The values leave out spin–orbit coupling.", "The remaining notes are on the crystal's structure and ground state.", "r²SCAN puts the magnetic metals Cr, Fe and Co too low in energy beside many of their compounds, so one that has been made can seem unstable, most of all where that element is among its competing phases.", "r²SCAN can give a metal moments that are too large, or that the real one lacks, and can choose the wrong order."], "caution": "The crystal's structure or ground state is in some doubt; see the notes after the results.", "structure": {"cell": {"a": 8.866, "c": 3.103}, "sites": [["Hf", "2a", 0, 0, 0], ["Hf", "4g", 0.1751, 0.6751, 0], ["Co", "2c", 0, 0.5, 0.5], ["Co", "8j", 0.0687, 0.2293, 0.5], ["B", "4g", 0.3844, 0.8844, 0]], "relaxed_in": "r²SCAN", "starting_structure": "a calculated one from the Alexandria database"}, "values": {"mean_charges_e": {"Hf": 1.59, "Co": -0.69, "B": -0.66}, "charges_of_unlike_sites_e": {"Hf1": 1.43, "Hf2": 1.67, "Co1": -0.41, "Co2": -0.76}, "mean_basin_volumes_Å3": {"Hf": 12.7, "Co": 13.3, "B": 8.8}}, "ground_state": {"method": "r²SCAN", "program": "our DFT code", "energy_above_hull_meV_per_atom": 24, "magnetic_order": "antiferromagnetic", "kind_of_order_is_decided_in_this_method": false}, "notes_on_the_results": {"notes": ["The remaining notes are on the crystal's structure and ground state.", "The magnetic order is undecided, since the lowest states are too close to rank with confidence.", "In its magnetic order, a distortion strains the crystal by up to 1.1% and shifts atoms by up to 0.02 Å, which is averaged out in the structure that is given."]}, "run_times": {"this_property": ["Our DFT code, r²SCAN single point with Bader charges (40 atoms, 176 k-points, spin-polarised): 11 min on 16 vCPUs (Intel Xeon)."]}}